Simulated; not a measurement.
{"formula": "Ge", "space_group": "P6_3/mmc", "property": "point defect", "of": {"defect": "Si on Ge's site"}, "method": {"name": "HSE06 supercell at one k-point, with the atoms held where r²SCAN left them after a search in PBEsol, and corrected for its size", "program": "VASP 6.6.1, with our DFT code for the band gap and the permittivities, and pydefect 0.10.1 for the correction", "known_error": "This sort of defect wasn't checked systematically, but donors' levels deeper than 0.1 eV were 0.3 eV from measured ones on average, and anion vacancies' 0.5 eV; those tests had no host whose gap r²SCAN closes."}, "notes": ["Charges from +2 to −2 were calculated, in a supercell of 48 atoms whose images lie 10.4 Å apart. There, at one mean-value k-point, away from Γ, VASP relaxed 13 defect structures with PBEsol, and then, with r²SCAN, the best at each charge that the defect held. A relaxation stops, often at its first step in the second functional, once it is predicted to gain under 4 meV more in the first or 8 meV in the second, and that gain is counted. One that runs out of steps may have up to 50 meV left. The size correction (after Kumagai and Oba) uses a static permittivity of 13.9 to 15.6 by axis, from our DFT code's perturbation theory with r²SCAN. That functional gives this crystal a direct gap of only 0.10 eV, so the permittivity is a rough one, from a coarse k-mesh that avoids the points of high symmetry.", "VASP then ran HSE06 on one of the defect's structures and on the perfect cell, with the atoms held. Those are the states that were stable in r²SCAN or might become so, and the hybrid hasn't tested any other charge. The valence-band top is the perfect cell's highest level, moved by r²SCAN's step from its k-point to the true top, and the gap of 0.4 eV is HSE06's by our DFT code.", "Only the nearest neighbours are listed, so longer bonds may be left out."], "caution": "The crystal's structure or ground state is in some doubt; see the notes after the results.", "values": {"host_band_gap_eV": 0.39, "stable_charges": [0], "transition_levels": []}, "structure": {"cell": {"a": 3.996, "c": 6.603}, "sites": [["Ge", "4f", "1/3", "2/3", 0.063]], "relaxed_in": "r²SCAN", "starting_structure": "a calculated one from the Materials Project"}, "ground_state": {"method": "r²SCAN", "program": "our DFT code", "energy_above_hull_meV_per_atom": 16, "magnetic_order": "none"}, "notes_on_the_results": {"notes": ["The defect is neutral at every Fermi level, with no level found in the gap. No positive state was found to be stable in the gap. No negative state was found to be stable in the gap.", "Counting from the valence-band top, the study from r²SCAN's energies, in the same gap, has no level in the gap.", "At a charge of 0, it has 4 Ge at 2.40 to 2.43 Å, where Ge had 4 Ge at 2.46 Å.", "The remaining notes are on the crystal's structure and ground state.", "Another structure of this formula, a measured one (COD 9011999) in space group Fd-3m, lies 15 meV per atom below the crystal.", "In r²SCAN, a gap as narrow as this crystal's is often half the real one, or less."]}, "run_times": {"this_property": ["Our DFT code, r²SCAN single point, 2 runs (4 atoms): 5 s (144 k-points) and 12 s (2,890 k-points) on 4 vCPUs (AMD EPYC).", "Our DFT code, HSE06 single point with band energies, 3 runs (4 atoms, 196 k-points): from 17 s (bands at 1 k-point) to 19 s (bands at 3 k-points) on 16 vCPUs (AMD EPYC), summing to 55 s.", "Our DFT code, r²SCAN single point with band energies (4 atoms, 320 k-points, bands at 4 k-points): 4 s on 4 vCPUs (AMD EPYC).", "Our DFT code, r²SCAN DFPT permittivity and Born charges with their ground state (4 atoms, 144 k-points): 2.2 min on 4 vCPUs (AMD EPYC).", "Our DFT code, r²SCAN DFPT Γ-point phonons with their ground state (4 atoms, 144 k-points): 3.0 min on 4 vCPUs (AMD EPYC).", "pydefect, finite-size charge corrections, 12 runs: 2 s each on 4 vCPUs (AMD EPYC), summing to 24 s.", "Its runs, timed or not, include those on the perfect crystal, and the semilocal search for the defect's structures."]}}